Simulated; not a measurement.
{"formula": "Mg4PdPt5", "space_group": "Pmmm", "property": "optical response and colour of a metal", "method": {"name": "r²SCAN", "program": "dft", "known_error": "In our tests on 21 metals, its reflectance near 633 nm missed the measured one by 4 percentage points in the median, but by 19 to 28 in copper, TiN and AuAl₂, and in an earlier test by 38 in VN."}, "notes": ["The spectrum is that of independent particles, without local fields or spin–orbit coupling. The free electrons' damping isn't calculated, but taken as 0.1 eV. The transitions between bands are smeared by 0.1 eV, and their lifetimes, which would smooth peaks and dips, are left out.", "A reflectance is a flat surface's at normal incidence, and the colour is that of its mirror reflection in daylight. They and ε are means over polarisations. The film is free-standing and has that mean ε, and the sunlight is AM1.5G. The sphere is far smaller than the wavelength, and a value for a range is a mean over photon energy.", "The lowest plasmon is taken as the first energy at which ε₁ rises through zero with an ε₂ under 2, or under 5 if that zero is sharp."], "structure": {"cell": {"a": 2.897, "b": 3.685, "c": 14.471}, "sites": [["Mg", "2q", 0, 0, 0.1935], ["Mg", "2q", 0, 0, 0.3985], ["Pd", "1a", 0, 0, 0], ["Pt", "1h", 0.5, 0.5, 0.5], ["Pt", "2t", 0.5, 0.5, 0.1018], ["Pt", "2t", 0.5, 0.5, 0.3002]], "relaxed_in": "r²SCAN", "starting_structure": "a calculated one from the Alexandria database"}, "values": {"unscreened_plasma_energy_of_free_electrons_eV": 5.6, "least_unscreened_plasma_energy_over_polarisations_eV": 4.21, "polarisation_of_plasmon_and_onset": "along a", "lowest_plasmon_eV": null, "interband_onset_eV": null, "reflectance_percent": {"450 nm": 56, "550 nm": 61, "633 nm": 61, "650 nm": 61}, "permittivity_at_633_nm": {"ε1": -6.8, "ε2": 18}, "interband_ε2": {"0.5 eV": 72, "0.75 eV": 48, "1 eV": 39, "1.25 eV": 23, "1.5 eV": 18, "2 eV": 18, "3 eV": 10, "5 eV": 5.7}, "plasmonic_quality_−ε1/ε2_at_633_nm": 0.37, "colour_CIELAB": {"L*": 82, "a*": -2, "b*": 4, "C*": 5}, "sunlight_absorbed_by_an_opaque_piece_percent": 32, "daylight_through_a_10_nm_film_percent": 25, "width_of_hyperbolic_range_eV": 0.0, "absorption_of_a_small_sphere_in_water_um2_per_um3": {"400 to 700 nm": 19, "700 to 1350 nm": 4.9}, "mean_interband_ε2_from_800_to_2500_nm": 37}, "ground_state": {"method": "r²SCAN", "program": "dft", "energy_above_hull_meV_per_atom": 46, "magnetic_order": "none"}, "notes_on_the_results": {"notes": ["The free electrons' plasma energy is 5.60 eV (6.8 along a, 5.5 along b and 4.2 along c). The plasmon is given for light polarised along a, where the crystal conducts best. That polarisation's ε₁ first rises through zero at 8.08 eV, but with an ε₂ of 2.6 that is too damped to count as a plasmon. With such a loss a zero counts only if its width is under a fifth of its energy, and this one's width is 6.59 eV. That polarisation has no plasmon up to 24 eV.", "For light polarised along a, the ε₂ of the transitions between bands is already over 1 at 0.3 eV, the lowest energy that is looked at, so no onset is given.", "At 633 nm, depending on the polarisation, it reflects 64% along a, 60% along b and 60% along c, a contrast of 4 points.", "The absorption of a small sphere of it in water has no strong, clear peak between 0.5 and 5 eV, but rises to 80 μm² per μm³ by 5 eV. The sphere's plasmon needs ε₁ near −3.5 and a small ε₂.", "From 7.31 eV to 8 eV, the highest that is looked at, ε₁ is negative for one polarisation and positive for another, and that is the widest of several such stretches. But to count as hyperbolic it has to be larger in size than ε₂ in both, and no such range is 0.05 eV wide. Within that stretch it comes nearest at 7.78 eV, where ε is −0.20 + 2.7i along a, 0.24 + 3.2i along b and −0.21 + 2.9i along c."]}, "run_times": {"this_property": ["r²SCAN single point with independent-particle optics (10 atoms, 396 k-points, 198-point k-mesh for the optics, 157 bands, k·p interpolation between the k-points): 2.9 min on 4 vCPUs (AMD EPYC)."]}}